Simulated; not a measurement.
{"formula": "CuScO2", "space_group": "R-3m", "property": "effective masses", "method": {"name": "r²SCAN without spin–orbit coupling or phonons, as the bare bands' conductivity masses, averaged over each edge's carriers at 300 K", "program": "The DFT code and BoltzTraP2 26.3.1", "known_error": "In our tests against HSE06 with spin–orbit coupling, r²SCAN's mean masses were 8% off for the electrons of 12 semiconductors and 13% off for the holes of nine, which were mostly too light."}, "notes": ["A carrier's mass is the harmonic mean over directions.", "The distance to the next band is the least at one k-point, among the states within 0.1 eV of the edge.", "Coordinates of k are in the reciprocal axes of the conventional cell.", "The remaining notes are on the crystal's structure and ground state.", "r²SCAN binds monovalent Cu in oxides too weakly against divalent Cu and the metal, by about 0.1 eV for each Cu atom in our test against measurement. So it makes Cu₂O unstable against CuO and Cu, though the real one is stable.", "r²SCAN puts Cu's and Ag's filled d levels too high, so such a compound's gap is typically 0.8 to 1.5 eV too narrow, and can close."], "caution": "Some of these results are doubtful; see the notes after them.", "structure": {"cell": {"a": 3.216, "c": 17.031}, "sites": [["Cu", "3a", 0, 0, 0], ["Sc", "3b", 0, 0, 0.5], ["O", "6c", 0, 0, 0.107]], "relaxed_in": "r²SCAN", "starting_structure": "a measured one from the Crystallography Open Database"}, "values": {"electron_mass_mₑ": 0.75, "electron_masses_by_direction_mₑ": {"in the ab plane": 0.71, "along c": 0.84}, "electron_density_of_states_mass_mₑ": 1.9, "effective_density_of_conduction_states_at_300_K_per_cm3": 6.8e+19, "conduction_bottom_at": "zone-boundary point k = (0.5, 0, 0.5)", "distance_to_the_next_conduction_band_eV": 1.4, "hole_mass_mₑ": 2.2, "hole_masses_by_direction_mₑ": {"in the ab plane": 1.7, "along c": 5.9}, "hole_density_of_states_mass_mₑ": 13, "effective_density_of_valence_states_at_300_K_per_cm3": 1.2e+21, "valence_top_at": "zone-boundary point k = (0.5, 0, 0.5)", "distance_to_the_next_valence_band_eV": 0.55}, "ground_state": {"method": "r²SCAN", "program": "dft", "energy_above_hull_meV_per_atom": 12, "magnetic_order": "none"}, "notes_on_the_results": {"notes": ["HSE06 puts the valence top near k = (0.33, 0.33, 0.5), so the holes' masses may differ from these."]}, "run_times": {"this_property": ["r²SCAN single point with band energies, 5 runs (4 atoms, 196 k-points): from 3 s (bands at 132 k-points) to 5 s (bands at 320 k-points) on 4 vCPUs, summing to 21 s.", "BoltzTraP2, band interpolation and Boltzmann transport (4 atoms, 3 bands, 626 irreducible k-points): 11 s on 4 vCPUs (AMD EPYC).", "Together these used 2.1 vCPU-minutes."]}}